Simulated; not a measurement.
{"formula": "Cs5CaNi4F15", "space_group": "P6_3/mmc", "property": "magnetic ordering temperature, exchange couplings and magnons", "method": {"name": "r²SCAN+U (U = 2.4 eV on Ni) fit to collinear orders' energies, with a classical Monte Carlo", "program": "The DFT code and UppASD 6.0.2", "known_error": "On oxides and fluorides with a U it was mostly too low, and came within a quarter of the measured ordering temperature for 7 of 9 in our first test but only 1 of 11 in a second, where it gave 0.1 to 2 times the measured one, and it was far too high for a ferromagnetic iodide."}, "notes": ["These values belong to the calculated collinear order, which may well not be the real one, and another order would have others.", "The couplings are from the energies of collinear orders, with the relaxed crystal held. 12 runs were made, in cells of up to 100 atoms. The k-meshes have 8 to 16 points.", "The model leaves out anisotropy, which can hold a collinear order against a small gain.", "The Curie–Weiss temperature is much rougher than an ordering temperature, and can have the wrong sign where couplings compete.", "A coupling's neighbours are the number of such pairs that an atom of its first site has, on average.", "With the same couplings, quantum spins S would have mean-field and Curie–Weiss temperatures (S + 1)/S times as large as these classical ones.", "With a U the couplings and magnons may still be too strong. Classical spins order too low, which can hide that in the temperature.", "An element's sites are numbered as they come in the structure.", "The remaining notes are on the crystal's structure and ground state.", "In our tests on five chlorides and bromides, the gap in r²SCAN with a U was up to 1.5 eV too narrow. We have tested no fluoride, whose gap may be several eV too narrow.", "r²SCAN+U can choose the wrong magnetic order, or give one to a crystal that really has none."], "caution": "Some of these results are doubtful; see the notes after them.", "structure": {"cell": {"a": 6.226, "c": 25.256}, "sites": [["Cs", "2c", "1/3", "2/3", 0.25], ["Cs", "4e", 0, 0, 0.1555], ["Cs", "4f", "1/3", "2/3", 0.058], ["Ca", "2a", 0, 0, 0], ["Ni", "4f", "1/3", "2/3", 0.5913], ["Ni", "4f", "1/3", "2/3", 0.6975], ["F", "6h", 0.8088, 0.6176, 0.25], ["F", "12k", 0.175, 0.35, 0.5498], ["F", "12k", 0.4749, 0.9498, 0.6465]], "relaxed_in": "r²SCAN+U (U = 2.4 eV on Ni)", "starting_structure": "a measured one from the Crystallography Open Database"}, "values": {"curie_temperature_K": null, "mean_field_temperature_K": null, "curie_weiss_temperature_K": 16, "model_keeps_the_order": false, "magnon_bandwidth_meV": null, "mean_spins_with_what_they_induce_μB": {"Ni1": 2.0, "Ni2": 2.0}, "chief_couplings": [{"pair": "Ni2–Ni2", "distance_Å": 2.65, "neighbours": 1, "J_meV": 2.76}, {"pair": "Ni2–Ni2", "distance_Å": 6.77, "neighbours": 6, "J_meV": -0.01}, {"pair": "Ni1–Ni2", "distance_Å": 2.68, "neighbours": 1, "J_meV": 2.78}, {"pair": "Ni1–Ni1", "distance_Å": 5.85, "neighbours": 3, "J_meV": -0.03}]}, "ground_state": {"method": "r²SCAN+U", "program": "dft", "energy_above_hull_meV_per_atom": 1, "magnetic_order": "ferromagnetic", "kind_of_order_is_decided_in_this_method": false}, "notes_on_the_results": {"notes": ["They are fitted to E = −Σ J e·e over pairs of unit vectors, so a positive J favours parallel spins. There are 7 couplings, out to 6.8 Å, which take in those of longer bonds. Of the couplings, 3 are too small to tell from none, and taken as none. The fit has no separate term for one bond within that reach, at 6.78 Å, so its coupling is either missing or taken in by others. The fit misses the energies by 0.02 meV per spin, where those energies span 4.1 meV per spin.", "All of one atom's couplings add up to: Ni1 +2.67, Ni2 +5.45 meV.", "Cooled in UppASD, the model ends in a spiral or canted state, 0.06 meV per spin below this order. That gain is 3.0% of the cooled state's energy. In that state the Ni1–Ni1 pairs at 5.85 Å that are parallel in this order have a mean cosine of −0.39, and the Ni2–Ni2 pairs at 6.77 Å that are parallel in this order have a mean cosine of −0.26.", "In a classical Monte Carlo (UppASD) it is disordered even at a twenty-fifth of the 17 K of mean field, so no ordering temperature or magnons are given. Its couplings of over a twentieth of the strongest join the spins only into small groups.", "The remaining notes are on the crystal's structure and ground state.", "The magnetic order is undecided, since the lowest states are too close to rank with confidence."]}, "run_times": {"this_property": ["r²SCAN+U single point, 12 runs (spin-polarised): from 10 s (50 atoms, 16 k-points) to 2.5 min (100 atoms, 8 k-points) on 16 vCPUs, summing to 10 min.", "UppASD, classical Heisenberg Monte Carlo temperature scan with the model's ground state (8 spins and 24 couplings per cell, supercells of some thousands of spins): 16 s on 16 vCPUs (AMD EPYC).", "Together these used 2.8 vCPU-hours."]}}